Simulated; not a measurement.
{"formula": "CeO2", "space_group": "Fm-3m", "property": "the optical frequencies, with the atoms that move in each", "method": {"name": "lattice dynamics at Γ, starting from the crystal as relaxed in r²SCAN+D4", "program": "our DFT code", "run_in": "r²SCAN+D4", "as_run": ["Our DFT code calculated the vibrations at Γ from displacements in r²SCAN+D4, for the relaxed crystal."], "in_general": "The harmonic frequencies at the zone centre of the primitive cell are calculated in the ground state's own method and magnetic order, for a metal or an insulator. They leave out the longitudinal shift, anharmonicity and the rest of the zone, so they can't show that a crystal is stable. Against 15 or more crystals' measurements, r²SCAN's and HSE06's highest frequency was typically 2 or 3% off, more if soft. Our DFT code gives the force constants, or VASP the forces on displaced atoms, from which our own scripts take them. The scripts impose the crystal's symmetry and the acoustic sum rule, and find the modes."}, "notes": ["Our DFT code calculated the vibrations at Γ from displacements in r²SCAN+D4, for the relaxed crystal."], "values": {"lowest_optical_vibration_at_Γ_in_cm⁻¹": 271, "highest_vibration_at_Γ_without_the_longitudinal_shift_in_cm⁻¹": 439}, "structure": {"cell": {"a": 5.426}, "sites": [["Ce", "4a", 0, 0, 0], ["O", "8c", 0.25, 0.25, 0.25]], "relaxed_in": "r²SCAN+D4", "starting_structure": "a measured one from the Crystallography Open Database"}, "notes_on_the_results": {"notes": ["Optical vibrations at Γ in cm⁻¹, each with the element that has the largest share of its kinetic energy: 271 (×3, 81% O), 439 (×3, 100% O). In a polar crystal these are the transverse frequencies.", "Each element's frequency in cm⁻¹, if one of its atoms moved in every primitive cell, all in step, with the other atoms held, as a root mean square over sites and directions: Ce 117 and O 356. That leaves out the forces between an atom and its own copies, the nearest 3.8 Å away, so an atom that moved alone could be far faster. The root mean square of all the frequencies at Γ, with the three acoustic ones as zero, is 298 cm⁻¹."]}, "run_times": {"this_calculation": ["Our DFT code, r²SCAN+D4 finite-difference Γ-point phonons with their ground state (3 atoms, 7×7×7 k-mesh): 34 s on 4 vCPUs (Intel Xeon)."]}}